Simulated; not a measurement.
{"formula": "Cu6TaVS8", "space_group": "P-4m2", "property": "Seebeck coefficient against doping and temperature", "of": {"carriers": "holes"}, "method": {"name": "Boltzmann equation at a constant relaxation time, on HSE06's bands with spin–orbit coupling, as our own script fitted them to its levels and r²SCAN's", "program": "The DFT code and BoltzTraP2 26.3.1", "known_error": "In our only tests with gaps over 1 eV in r²SCAN, on three oxides and TiCoSb, whose gaps reach 2.2 eV, it fell short of all 14 measured coefficients, typically by a third."}, "notes": ["BoltzTraP2 interpolated the bands from 95 k-points that symmetry leaves distinct, and misses further points near the edges by about 2 meV.", "Each mass is that of one parabolic band with as many holes and the same conductivity or Seebeck coefficient.", "The values without an axis are for grains of all orientations side by side.", "While one sign of carrier conducts, the coefficient depends on how the relaxation time changes with energy, and not on its length. The second set of values has scattering in proportion to the density of states, which in doped crystals missed measurements by more, nearly always falling short, and sometimes had the wrong sign.", "The highest power factor is sought among the dopings of 10¹⁷ to 10²¹ per cm³ that give the coefficient the carriers' own sign, and leave the Fermi level within 0.5 eV of the gap.", "Doping only moves the Fermi level in the static crystal's bands, which is crude at 10²¹ per cm³. Phonon drag and polarons are left out, and whether the crystal can be so doped or so heated isn't calculated.", "The remaining notes are on the crystal's structure and ground state.", "r²SCAN puts Cu's and Ag's filled d levels too high, so such a compound's gap is typically 0.6 to 1.1 eV too narrow, and can close."], "values": {"net_doping_per_cm3": [1e+18, 1e+19, 1e+20, 1e+21], "seebeck_coefficient_microvolt_per_K": {"300 K": [578, 383, 205, 72], "600 K": [687, 490, 295, 121], "900 K": [736, 538, 340, 151]}, "seebeck_coefficient_with_scattering_by_density_of_states_microvolt_per_K": {"300 K": [457, 267, 124, 32], "600 K": [596, 399, 214, 72], "900 K": [663, 466, 272, 101]}, "seebeck_coefficient_by_axis_microvolt_per_K": {"a": {"300 K": [580, 385, 206, 73], "600 K": [688, 490, 295, 119], "900 K": [734, 535, 338, 147]}, "c": {"300 K": [573, 379, 202, 72], "600 K": [687, 489, 296, 126], "900 K": [740, 542, 345, 159]}}, "conductivity_over_relaxation_time_1e18_per_ohm_m_s": {"300 K": [0.03, 0.3, 3.0, 28], "600 K": [0.029, 0.29, 2.8, 26], "900 K": [0.025, 0.25, 2.5, 22]}, "conductivity_over_relaxation_time_by_axis_1e18_per_ohm_m_s": {"a": {"300 K": [0.029, 0.29, 2.9, 28], "600 K": [0.028, 0.28, 2.8, 25], "900 K": [0.024, 0.24, 2.4, 22]}, "c": {"300 K": [0.033, 0.33, 3.2, 29], "600 K": [0.03, 0.3, 3.0, 27], "900 K": [0.027, 0.27, 2.6, 24]}}, "fermi_level_below_the_valence_band_top_eV": {"300 K": [-0.09, -0.03, 0.04, 0.17], "600 K": [-0.26, -0.14, -0.02, 0.15], "900 K": [-0.46, -0.28, -0.1, 0.12]}, "conductivity_mass_in_electron_masses": {"300 K": [0.93, 0.93, 0.93, 1.0], "600 K": [0.99, 0.99, 1.0, 1.1], "900 K": [1.1, 1.1, 1.1, 1.3]}, "seebeck_mass_in_electron_masses": {"300 K": [1.9, 2.0, 2.2, 2.5], "600 K": [2.2, 2.2, 2.3, 2.3], "900 K": [2.2, 2.2, 2.2, 2.1]}, "highest_power_factor_over_relaxation_time_1e10_W_per_m_K2_s": {"300 K": 16, "600 K": 40, "900 K": 53}, "doping_at_that_power_factor_per_cm3": {"300 K": 4e+20, "600 K": 6e+20, "900 K": 7e+20}, "seebeck_coefficient_at_that_power_factor_microvolt_per_K": {"300 K": 110, "600 K": 153, "900 K": 176}, "gap_of_these_bands_eV": 2.14}, "structure": {"cell": {"a": 7.685, "c": 5.438}, "sites": [["Cu", "1a", 0, 0, 0], ["Cu", "1b", 0.5, 0.5, 0], ["Cu", "4i", 0.2461, 0.2461, 0.5], ["Ta", "1c", 0.5, 0.5, 0.5], ["V", "1d", 0, 0, 0.5], ["S", "4j", 0.2336, 0, 0.2647], ["S", "4k", 0.2546, 0.5, 0.2562]], "relaxed_in": "r²SCAN", "starting_structure": "a calculated one from the Materials Project"}, "ground_state": {"method": "r²SCAN", "program": "dft", "energy_above_hull_meV_per_atom": 0, "magnetic_order": "none"}, "notes_on_the_results": {"notes": ["The bands are r²SCAN's, corrected by a fit to HSE06's own levels at 48 k-points. Near the edges the fit misses a point that is left out of it by about 6 meV, on average.", "The bands have a gap of 2.14 eV, against a gap of 1.27 eV in r²SCAN with spin–orbit coupling.", "Within 0.3 eV of their top, the valence bands have maxima at Z (one valley), at Z (one valley, shared by 2 bands, 0.04 eV lower) and at A (one valley, 0.19 eV lower). Valleys with a barrier of under 15 meV between them count as one."]}, "run_times": {"this_property": ["r²SCAN+SOC single point with band energies, 4 runs (16 atoms, 45 k-points): from 19 s (bands at 6 k-points) to 53 s (bands at 55 k-points) on 16 vCPUs (AMD EPYC), summing to 2.4 min.", "Gaussian-process model of a hybrid's correction to the bands, 4 runs: 1 to 3 s each on 4 vCPUs (Intel Xeon), summing to 9 s.", "HSE06+SOC single point with band energies, 7 runs (16 atoms, 3×3×3 k-mesh, bands at 6 k-points, light settings): 79 s to 1.9 min each on 32 vCPUs (AMD EPYC), summing to 12 min.", "BoltzTraP2, band interpolation and Boltzmann transport (16 atoms, 26 bands, 95 irreducible k-points): 6 s on 4 vCPUs (Intel Xeon).", "BoltzTraP2, band interpolation and search for valleys (16 atoms, 26 bands, 95 irreducible k-points): 2 s on 4 vCPUs (Intel Xeon).", "Together these used 7.2 vCPU-hours."]}}